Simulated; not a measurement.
{"formula": "C18H24N6NiS4", "space_group": "C2", "property": "band gap", "method": {"name": "HSE06, without phonons or spin–orbit coupling, but for the values that name the coupling", "program": "dft", "known_error": ""}, "notes": ["Coordinates of k are in the reciprocal axes of the conventional cell."], "structure": {"cell": {"a": 16.006, "b": 4.948, "c": 14.623, "beta": 114.02}, "sites": [["N", "4c", 0.0633, 0, 0.1406], ["N", "4c", 0.1324, 0.8157, 0.1791], ["N", "4c", 0.239, 0.5794, 0.1459], ["H", "4c", 0.0015, 0.5325, 0.7884], ["H", "4c", 0.007, 0.3672, 0.3609], ["H", "4c", 0.0463, 0.392, 0.9093], ["H", "4c", 0.0908, 0.293, 0.8215], ["H", "4c", 0.0922, 0.1846, 0.5429], ["H", "4c", 0.0967, 0.8323, 0.7484], ["H", "4c", 0.1363, 0.6432, 0.6714], ["H", "4c", 0.1838, 0.5875, 0.8023], ["H", "4c", 0.2038, 0.1082, 0.699], ["H", "4c", 0.2096, 0.7987, 0.5509], ["H", "4c", 0.2116, 0.359, 0.2524], ["H", "4c", 0.24, 0.0061, 0.9059], ["Ni", "2a", 0, 0.0078, 0], ["C", "4c", 0.0285, 0.3475, 0.8307], ["C", "4c", 0.0417, 0.1302, 0.206], ["C", "4c", 0.0571, 0.2063, 0.3812], ["C", "4c", 0.0824, 0.0774, 0.3119], ["C", "4c", 0.1034, 0.1092, 0.4793], ["C", "4c", 0.1572, 0.7415, 0.7442], ["C", "4c", 0.1644, 0.9077, 0.4853], ["C", "4c", 0.1693, 0.7552, 0.1161], ["C", "4c", 0.2297, 0.9508, 0.7563], ["S", "4c", 0.1332, 0.9083, 0.9989], ["S", "4c", 0.1656, 0.8351, 0.3716]], "relaxed_in": "r²SCAN+rVV10", "starting_structure": "a measured one from the Crystallography Open Database"}, "values": {"band_gap_eV": 2.84, "gap_type": "indirect", "valence_top_at": "zone-boundary point k = (1, 0, 0)", "conduction_bottom_at": "zone-boundary point k = (0.5, 0.5, 0)", "least_direct_gap_eV": 2.92, "least_direct_gap_at": "zone-boundary point k = (0.5, 0.5, 0)", "band_gap_with_spin_orbit_eV": 2.84}, "ground_state": {"method": "r²SCAN+rVV10", "program": "dft", "energy_above_hull_meV_per_atom": 217, "band_gap_eV": 1.56, "magnetic_order": "none"}, "notes_on_the_results": {"notes": ["Spin–orbit coupling doesn't change the gap in r²SCAN on this structure, and so is taken not to change HSE06's."]}, "run_times": {"this_property": ["HSE06 single point with band energies (53 atoms, 25 k-points, bands at 8 k-points): 48 s on 32 vCPUs (AMD EPYC).", "r²SCAN single point, 2 runs (53 atoms): 11 s (25 k-points) and 22 s (108 k-points) on 16 vCPUs (AMD EPYC).", "r²SCAN single point with band energies, 2 runs (53 atoms, 25 k-points): 21 s (bands at 39 k-points) and 28 s (bands at 63 k-points) on 16 vCPUs (AMD EPYC).", "r²SCAN+SOC single point with band energies (53 atoms, 25 k-points, with a search for the band edges over many further k-points): 93 s on 16 vCPUs (AMD EPYC).", "Together these used 72 vCPU-minutes.", "Of these, the runs added for a study of the band edges with spin–orbit coupling (methods run: r²SCAN, r²SCAN+SOC) used 47 vCPU-minutes.", "A calculation may also rest on runs that weren't added for it."]}}